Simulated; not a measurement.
{"layers_of": "H", "formula": "H", "series": "Only the coverage changes.", "face": "Ir(100)", "about": "Part of a network of reactions for the thermal atomic layer deposition of Ir on itself. The slab was cut from the crystal at rev-vdW-DF2's lattice (a = 3.859 Å), and is 7.7 Å thick, with its lowest 60% of atoms held. In rev-vdW-DF2 its surface energy is 22% above that of the lowest face that was tried, (111). In rev-vdW-DF2's tests of this slab with Cl, CO and an adatom, a finer k-mesh than the energies' moved an energy of adsorption by up to 0.009 eV (0.5%), a wider cell (where the site was the same) by 0.02 eV (0.9%), and more held layers by 0.06 eV (3.3%), where the percentages are of those energies' mean size. This face is as it was cut. A real clean Ir(100) takes on a denser, nearly hexagonal top layer, which many adsorbates undo, and which wasn't calculated.", "method": "Plane-wave PAW DFT in our DFT code. rev-vdW-DF2 made the structures and vibrations, from starts that learned potentials proposed, and r²SCAN+rVV10, optB88-vdW and RPBE are single points on those structures. optB88-vdW is close kin to rev-vdW-DF2, so their agreement shows little. RPBE has no dispersion, so it binds large fragments too weakly, to the slab and to each other. A star marks what is adsorbed. Energies are electronic, with no zero-point energy unless they say so. PET-MAD ran with D3 dispersion. The slab is Ir80, with its lowest 48 atoms held, in a cell of 1.19 nm² by 22.5 Å, with a dipole correction. Its k-mesh is 2×2 shifted for structures and 3×3 shifted for energies, which are extrapolated from a Gaussian smearing of 0.2 eV. Each energy had a search for lower electronic states. rev-vdW-DF2's also tested for a magnet, and the other methods have spin only where it found one. Each layer is the lowest that was found with every copy whole and touching the slab, and with no atom of the slab over about 1.8 Å from its site. It has to repeat with the cell, so an order that doesn't fit is missed. Copies may not come within bonding distance, of about 1.25 single bonds, except by metal, Si or B atoms, or as bare P. Nothing here tests a layer against breaking up, or against a compound of the film.", "known_errors": ["Against 9 binding energies of H, O and small molecules on Ru, Rh and Ir, derived from measurements, the mean absolute error was 0.33 eV (29% of the mean size) in rev-vdW-DF2, 0.49 (43%) in r²SCAN+rVV10, 0.33 (29%) in optB88-vdW and 0.29 (25%) in RPBE. In rev-vdW-DF2, all of them were too strong. RPBE's error is mostly that of NH₃ and two alkanes, which it binds too weakly or not at all. In rev-vdW-DF2, 7 differences between them of over 0.2 eV (0.61 on average) were 25% off, and 100% had the right sign. So rev-vdW-DF2 missed our pass mark (0.2 eV and 25%, with differences under 50% off and 85% right in sign). Trends between faces are barely tested. No measured case had a halogen, a precursor or a large ligand, or was on Mo or a compound.", "Against the 7 densest layers seen in vacuum on Ru and Rh, the mean absolute error was 0.10 of a layer (17% of the mean size) in rev-vdW-DF2, 0.14 (23%) in r²SCAN+rVV10, 0.10 (17%) in optB88-vdW and 0.08 (14%) in RPBE. Ours end where one more molecule binds by under 30 kT, partly at assumed temperatures, and Cl's and Br's were 56% and 31% too dense in rev-vdW-DF2, though slow sticking may limit the measured ones. Against 2 measured falls of binding with coverage on Ru, the mean absolute error was 0.18 eV (41% of the mean size) in rev-vdW-DF2, 0.15 (34%) in r²SCAN+rVV10, 0.18 (40%) in optB88-vdW and 0.07 (16%) in RPBE. So rev-vdW-DF2 met our pass mark (20% in the layers, and 0.2 eV and 50% in the falls). No measured case was of a large ligand, or on Mo or a compound.", "For 42 random fragments and faces, a search twice as long from another seed differed by 0.010 eV a copy on average over 216 counts (4% of their mean change with coverage), and 0.24 at worst, where no atom of the slab had moved by over 0.8 Å. Where one had, it was 0.037 eV a copy on average over 69 counts (11% of their mean change with coverage), and 0.23 at worst.", "In 54 random cases with no spin in the narrower cells, VASP's r²SCAN+rVV10 gave the changes in a copy's mean energy with coverage within 0.011 eV of this program's on average (2.4% of their mean size), and 0.05 eV at worst."], "search": "At each count the learned potential PET-MAD began 64 to 80 relaxations, of ordered and random arrangements and of changes to the lowest. Another learned potential also ranked the lowest, with short anneals. DFT relaxed up to 4 of each count, and a lower one may exist.", "reaction": "½ H2(g) → H*", "how_to_read": "A further copy's energy is the mean for those added since the row before. Structures have z from the clean slab's highest atom. Only the last listed copy vibrates, with everything else still, and it needn't be a typical one.", "clean_face_in_rev-vdW-DF2": {"sides_Å": [[10.91, 0.0], [0.0, 10.91]], "repeats_of_its_smallest_cell": 16, "work_function_eV": 5.81, "highest_atoms_Å": "Ir 1.36 1.36 -1.82; Ir 1.36 4.09 -1.82; Ir 1.36 6.82 -1.82; Ir 1.36 9.55 -1.82; Ir 4.09 1.36 -1.82; Ir 4.09 4.09 -1.82; Ir 4.09 6.82 -1.82; Ir 4.09 9.55 -1.82; Ir 6.82 1.36 -1.82; Ir 6.82 4.09 -1.82; Ir 6.82 6.82 -1.82; Ir 6.82 9.55 -1.82; Ir 9.55 1.36 -1.82; Ir 9.55 4.09 -1.82; Ir 9.55 6.82 -1.82; Ir 9.55 9.55 -1.82; Ir 0.00 0.00 0.00; Ir 0.00 2.73 0.00; Ir 0.00 5.46 0.00; Ir 0.00 8.19 0.00; Ir 2.73 0.00 0.00; Ir 2.73 2.73 0.00; Ir 2.73 5.46 0.00; Ir 2.73 8.19 0.00; Ir 5.46 0.00 0.00; Ir 5.46 2.73 0.00; Ir 5.46 5.46 0.00; Ir 5.46 8.19 0.00; Ir 8.19 0.00 0.00; Ir 8.19 2.73 0.00; Ir 8.18 5.46 0.00; Ir 8.19 8.19 0.00"}, "layers": [{"copies": 1, "per_nm²": 0.8, "each_further_copy_eV": {"rev-vdW-DF2": -0.64, "r²SCAN+rVV10": -0.79, "optB88-vdW": -0.6, "RPBE": -0.51, "range": "0.28 eV, 44% of their mean size (0.19 eV without RPBE)", "signs": "agree"}, "in_rev-vdW-DF2": {"copies_by_their_bonds": {"H to 2 Ir": 1}, "bonds_to_the_slab_Å": {"H–Ir": "1.80"}, "mean_bader_charge_e": -0.14, "work_function_eV": 5.81, "largest_move_of_a_slab_atom_Å": 0.02, "the_last_copy's_wavenumbers_cm-1": "436 837 1364", "structure_Å": "H 6.82 2.73 1.20"}}, {"copies": 3, "per_nm²": 2.5, "each_further_copy_eV": {"rev-vdW-DF2": -0.65, "r²SCAN+rVV10": -0.8, "optB88-vdW": -0.6, "RPBE": -0.51, "range": "0.29 eV, 45% of their mean size (0.20 eV without RPBE)", "signs": "agree"}, "mean_of_all_copies_eV": {"rev-vdW-DF2": -0.65, "r²SCAN+rVV10": -0.8, "optB88-vdW": -0.6, "RPBE": -0.51}, "in_rev-vdW-DF2": {"copies_by_their_bonds": {"H to 2 Ir": 3}, "bonds_to_the_slab_Å": {"H–Ir": "1.80"}, "to_the_nearest_other_copy_Å": "3.89", "mean_bader_charge_e": -0.14, "work_function_eV": 5.8, "largest_move_of_a_slab_atom_Å": 0.03, "the_last_copy's_wavenumbers_cm-1": "438 848 1365", "structure_Å": "H 1.37 2.71 1.20; H 6.82 2.71 1.20; H 9.55 5.49 1.20"}}, {"copies": 6, "per_nm²": 5.0, "each_further_copy_eV": {"rev-vdW-DF2": -0.67, "r²SCAN+rVV10": -0.81, "optB88-vdW": -0.62, "RPBE": -0.53, "range": "0.28 eV, 43% of their mean size (0.19 eV without RPBE)", "signs": "agree"}, "mean_of_all_copies_eV": {"rev-vdW-DF2": -0.66, "r²SCAN+rVV10": -0.8, "optB88-vdW": -0.61, "RPBE": -0.52}, "in_rev-vdW-DF2": {"copies_by_their_bonds": {"H to 2 Ir": 6}, "bonds_to_the_slab_Å": {"H–Ir": "1.79 to 1.82"}, "to_the_nearest_other_copy_Å": "2.73 to 3.84", "mean_bader_charge_e": -0.13, "work_function_eV": 5.78, "largest_move_of_a_slab_atom_Å": 0.05, "the_last_copy's_wavenumbers_cm-1": "484 855 1395", "structure_Å": "H 4.09 0.00 1.19; H 1.36 -5.48 1.21; H 9.55 5.46 1.23; H 1.36 8.22 1.19; H 6.82 13.61 1.19; H 6.82 16.39 1.21"}}, {"copies": 9, "per_nm²": 7.6, "each_further_copy_eV": {"rev-vdW-DF2": -0.68, "r²SCAN+rVV10": -0.83, "optB88-vdW": -0.63, "RPBE": -0.54, "range": "0.29 eV, 43% of their mean size (0.20 eV without RPBE)", "signs": "agree"}, "mean_of_all_copies_eV": {"rev-vdW-DF2": -0.67, "r²SCAN+rVV10": -0.81, "optB88-vdW": -0.61, "RPBE": -0.52}, "in_rev-vdW-DF2": {"copies_by_their_bonds": {"H to 2 Ir": 9}, "bonds_to_the_slab_Å": {"H–Ir": "1.80"}, "to_the_nearest_other_copy_Å": "2.73 to 2.80", "mean_bader_charge_e": -0.13, "work_function_eV": 5.76, "largest_move_of_a_slab_atom_Å": 0.06, "the_last_copy's_wavenumbers_cm-1": "477 883 1377", "structure_Å": "H 6.83 2.70 1.20; H 6.83 8.22 1.20; H 6.83 5.46 1.20; H 2.75 4.09 1.23; H 2.75 1.36 1.23; H 2.75 9.55 1.23; H 2.75 6.82 1.23; H 10.86 9.55 1.19; H -0.05 4.09 1.19"}}, {"copies": 12, "per_nm²": 10.1, "each_further_copy_eV": {"rev-vdW-DF2": -0.7, "r²SCAN+rVV10": -0.86, "optB88-vdW": -0.64, "RPBE": -0.55, "range": "0.31 eV, 45% of their mean size (0.22 eV without RPBE)", "signs": "agree"}, "mean_of_all_copies_eV": {"rev-vdW-DF2": -0.67, "r²SCAN+rVV10": -0.82, "optB88-vdW": -0.62, "RPBE": -0.53}, "in_rev-vdW-DF2": {"copies_by_their_bonds": {"H to 2 Ir": 12}, "bonds_to_the_slab_Å": {"H–Ir": "1.79 to 1.82"}, "to_the_nearest_other_copy_Å": "2.69 to 2.74", "mean_bader_charge_e": -0.13, "work_function_eV": 5.73, "largest_move_of_a_slab_atom_Å": 0.05, "the_last_copy's_wavenumbers_cm-1": "491 846 1409", "structure_Å": "H 4.09 8.21 1.22; H 12.28 10.93 1.18; H 4.09 5.43 1.22; H 12.28 8.21 1.21; H 9.56 2.70 1.20; H 6.82 -2.71 1.22; H 1.37 5.45 1.21; H 6.82 0.03 1.18; H 9.55 5.45 1.21; H 1.36 2.71 1.19; H 6.82 5.42 1.22; H -1.36 8.21 1.22"}}, {"copies": 16, "per_nm²": 13.4, "each_further_copy_eV": {"rev-vdW-DF2": -0.71, "r²SCAN+rVV10": -0.86, "optB88-vdW": -0.65, "RPBE": -0.56, "range": "0.30 eV, 43% of their mean size (0.21 eV without RPBE)", "signs": "agree"}, "mean_of_all_copies_eV": {"rev-vdW-DF2": -0.68, "r²SCAN+rVV10": -0.83, "optB88-vdW": -0.63, "RPBE": -0.54}, "in_rev-vdW-DF2": {"copies_by_their_bonds": {"H to 2 Ir": 16}, "bonds_to_the_slab_Å": {"H–Ir": "1.80"}, "to_the_nearest_other_copy_Å": "2.73", "mean_bader_charge_e": -0.12, "work_function_eV": 5.69, "largest_move_of_a_slab_atom_Å": 0.04, "the_last_copy's_wavenumbers_cm-1": "536 844 1409", "structure_Å": "H 9.55 5.46 1.21; H 1.36 5.46 1.21; H 6.82 5.46 1.21; H 6.82 0.00 1.21; H 1.36 0.00 1.21; H 9.55 8.18 1.21; H 4.09 2.73 1.21; H 1.36 8.19 1.21; H 4.09 5.46 1.21; H 4.09 0.00 1.21; H 6.82 8.18 1.21; H 4.09 8.19 1.21; H 6.82 2.73 1.21; H 1.36 2.73 1.21; H 9.55 2.73 1.21; H 9.55 0.00 1.21"}}, {"copies": 19, "per_nm²": 15.9, "each_further_copy_eV": {"rev-vdW-DF2": -0.36, "r²SCAN+rVV10": -0.48, "optB88-vdW": -0.3, "RPBE": -0.22, "range": "0.26 eV, 76% of their mean size (0.18 eV without RPBE)", "signs": "agree"}, "mean_of_all_copies_eV": {"rev-vdW-DF2": -0.63, "r²SCAN+rVV10": -0.78, "optB88-vdW": -0.58, "RPBE": -0.49}, "in_rev-vdW-DF2": {"copies_by_their_bonds": {"H to 2 Ir": 19}, "bonds_to_the_slab_Å": {"H–Ir": "1.77 to 1.80"}, "to_the_nearest_other_copy_Å": "2.10 to 2.60", "mean_bader_charge_e": -0.11, "work_function_eV": 5.54, "largest_move_of_a_slab_atom_Å": 0.09, "the_last_copy's_wavenumbers_cm-1": "556 865 1422", "structure_Å": "H 4.10 5.48 1.20; H 6.78 2.88 1.22; H 1.37 3.02 1.21; H 4.14 10.76 1.22; H 6.82 5.48 1.20; H 1.37 5.50 1.20; H 6.78 10.76 1.22; H 1.37 10.63 1.21; H 0.00 1.36 1.17; H 8.22 1.36 1.17; H 4.10 8.16 1.20; H 9.55 3.02 1.21; H 6.82 8.16 1.20; H 1.37 8.14 1.20; H 9.55 5.50 1.20; H 9.55 10.63 1.21; H 9.55 8.14 1.20; H 2.69 1.36 1.17; H 4.14 2.88 1.22"}}, {"copies": 25, "per_nm²": 21.0, "each_further_copy_eV": {"rev-vdW-DF2": -0.33, "r²SCAN+rVV10": -0.46, "optB88-vdW": -0.26, "RPBE": -0.19, "range": "0.27 eV, 87% of their mean size (0.20 eV without RPBE)", "signs": "agree"}, "mean_of_all_copies_eV": {"rev-vdW-DF2": -0.56, "r²SCAN+rVV10": -0.7, "optB88-vdW": -0.5, "RPBE": -0.41}, "in_rev-vdW-DF2": {"copies_by_their_bonds": {"H to 2 Ir": 25}, "bonds_to_the_slab_Å": {"H–Ir": "1.75 to 1.81"}, "to_the_nearest_other_copy_Å": "1.92 to 2.10", "mean_bader_charge_e": -0.08, "work_function_eV": 5.18, "largest_move_of_a_slab_atom_Å": 0.14, "the_last_copy's_wavenumbers_cm-1": "696 1104 1407", "structure_Å": "H 4.08 5.23 1.20; H 6.83 2.96 1.20; H 1.36 2.96 1.20; H 4.01 10.80 1.22; H 6.83 5.23 1.20; H 1.36 5.23 1.20; H 6.90 10.80 1.22; H 1.36 10.68 1.20; H 0.00 1.37 1.15; H 8.21 1.37 1.14; H 4.01 8.30 1.22; H 9.55 2.96 1.20; H 6.90 8.30 1.22; H 1.36 8.42 1.20; H 9.55 5.23 1.20; H 9.55 10.68 1.20; H 9.55 8.42 1.20; H 2.70 1.37 1.14; H 4.08 2.96 1.20; H 10.91 6.82 1.15; H 5.46 9.55 1.26; H 5.46 1.40 1.21; H 5.46 6.79 1.21; H 2.70 6.81 1.14; H 8.21 6.81 1.14"}}, {"copies": 28, "per_nm²": 23.5, "each_further_copy_eV": {"rev-vdW-DF2": -0.14, "r²SCAN+rVV10": -0.26, "optB88-vdW": -0.06, "RPBE": -0.01, "range": "0.25 eV, 213% of their mean size (0.20 eV without RPBE)", "signs": "too near zero to tell"}, "mean_of_all_copies_eV": {"rev-vdW-DF2": -0.52, "r²SCAN+rVV10": -0.65, "optB88-vdW": -0.45, "RPBE": -0.37}, "in_rev-vdW-DF2": {"copies_by_their_bonds": {"H to 2 Ir": 28}, "bonds_to_the_slab_Å": {"H–Ir": "1.75 to 1.79"}, "to_the_nearest_other_copy_Å": "1.95 to 2.06", "mean_bader_charge_e": -0.07, "work_function_eV": 4.95, "largest_move_of_a_slab_atom_Å": 0.12, "the_last_copy's_wavenumbers_cm-1": "716 1052 1418", "structure_Å": "H 1.36 8.16 1.24; H 4.09 5.21 1.18; H 1.36 5.21 1.18; H 5.46 6.76 1.18; H 0.00 6.76 1.19; H 2.73 9.55 1.22; H 5.46 9.55 1.22; H 0.00 9.55 1.22; H 4.09 2.97 1.18; H 1.36 2.97 1.18; H 6.82 8.16 1.24; H 9.55 8.16 1.24; H 4.09 0.02 1.24; H 1.36 0.02 1.24; H 6.82 5.21 1.18; H 9.55 5.21 1.18; H 2.73 1.43 1.18; H 8.18 6.76 1.18; H 6.82 2.97 1.18; H 9.55 2.97 1.18; H 6.82 0.02 1.24; H 9.55 0.02 1.24; H 5.46 1.43 1.18; H 0.00 1.43 1.18; H 8.19 9.55 1.22; H 8.19 1.43 1.18; H 2.73 6.76 1.19; H 4.09 8.16 1.24"}}], "denser_layers": "The search stopped at our limit of 24 copies a nm². The last rows may lie past any real saturation.", "whether_the_methods_agree_on_further_copies": {"margin_eV": 0.05, "on_each_member's_sign": {"agree": 8, "disagree": 0, "too_close_to_tell": 1}, "on_each_pair's_order": {"agree": 21, "disagree": 0, "too_close_to_tell": 15}}, "at_equilibrium": {"about": "Which of these counts, or none, has the lowest free energy under 10 Pa of H2 as an ideal gas. Every copy is given the last one's harmonic vibrations, or the nearest row's where that copy isn't bound as most are, with modes under 50 cm⁻¹ raised to that. The entropy of their arrangement is left out, so it's rough, and it says nothing of how fast the layer forms, or of whether it reacts instead.", "°C": [200, 300, 400], "copies": {"rev-vdW-DF2": [16, 16, 0], "r²SCAN+rVV10": [16, 16, 16], "optB88-vdW": [16, 16, 0], "RPBE": [16, 0, 0]}, "the_next_lowest_in_rev-vdW-DF2": ["19, at +0.48 eV a cell", "12, at +0.37 eV a cell", "1, at +0.05 eV a cell"]}, "run_times": ["a search for a fragment's layers with the learned potential PET-MAD (108 atoms): 1,479 s on 16 vCPUs (Intel Xeon).", "anneals by molecular dynamics, and relaxations with a learned potential, and not DFT, 9 runs (81 to 108 atoms): 86 to 137 s each on one shared H100.", "relaxations with a learned potential, and not DFT, 9 runs (81 to 108 atoms): 1 s each on one shared H100.", "rev-vdW-DF2 relaxation of a slab in our DFT code, 37 runs (80 to 108 atoms): 53 to 241 s each on 16 vCPUs (AMD EPYC, Intel Xeon).", "rev-vdW-DF2 single point on a slab in our DFT code, with a search for lower electronic states, 11 runs (80 to 108 atoms): 42 to 1,048 s each on 16 vCPUs (AMD EPYC, Intel Xeon).", "r²SCAN+rVV10 single point on a slab in our DFT code, with a search for lower electronic states, 10 runs (80 to 108 atoms): 176 to 642 s each on 16 vCPUs (AMD EPYC, Intel Xeon).", "optB88-vdW single point on a slab in our DFT code, with a search for lower electronic states, 10 runs (80 to 108 atoms): 42 to 123 s each on 16 vCPUs (AMD EPYC, Intel Xeon).", "RPBE single point on a slab in our DFT code, with a search for lower electronic states, 10 runs (80 to 108 atoms): 48 to 172 s each on 16 vCPUs (AMD EPYC, Intel Xeon).", "rev-vdW-DF2 force constants of an adsorbate by finite differences in our DFT code, 9 runs (81 to 108 atoms): 111 to 441 s each on 16 vCPUs (AMD EPYC, Intel Xeon)."]}